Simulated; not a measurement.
{"series": "Ions by the loss of Me from GaMeL (L neutral), in the gas", "what_changes": "the ligand L", "about": "These values are gathered from the members' own records, and the series may have further members that aren't given here. A pair of members is compared in the methods that have both. The methods disagree on it if two put it in opposite orders, each by more than any stated margin, and it's otherwise too close to tell if one is within that margin. Signs are counted likewise. A percentage is null where the mean size is within the margin. Agreement between methods doesn't show that they're right.", "quantities": [{"quantity": "the threshold at 0 K of dissociative attachment, with the electron on what is lost, in eV"}, {"quantity": "the threshold at 0 K of dissociative ionisation, in eV", "methods_and_checks": ["A threshold is the least energy that an electron has to bring for the parts at rest, with no barrier or resonance calculated, and a negative one means that the step gives out energy. Single points in PySCF, in a triple-zeta basis with diffuse functions (quadruple zeta for CCSD(T)), on ωB97X-D3(BJ) structures, with a shared spin–orbit shift and, unless the value is vertical, zero-point energy. A member may never have been made. Each ion has the lowest form that any start reached. Other isomers weren't searched for, and may lie lower. The check that follows covers only the members that are marked as within it. On 16 measured thresholds of dissociative ionisation (of halomethanes, three hydrides and three carbonyls), ωB97M-V is off by a mean of 0.25 eV (2.1%), which passes the limit of 3% that was set beforehand, as do its trends."], "members": [{"member": "e⁻ + GaMe(PH3) → Ga(PH3)⁺ + CH3 + 2 e⁻ (L = PH3, phosphine)", "ωB97M-V": 7.92, "PBE0-D3(BJ)": 7.85, "r²SCAN-D4": 7.84, "B2GP-PLYP-D3(BJ)": 7.82, "CCSD(T)": 7.95}, {"member": "e⁻ + GaMe(AsH3) → Ga(AsH3)⁺ + CH3 + 2 e⁻ (L = AsH3, arsine)", "ωB97M-V": 8.0, "PBE0-D3(BJ)": 7.93, "r²SCAN-D4": 7.93, "B2GP-PLYP-D3(BJ)": 7.91, "CCSD(T)": 8.02}, {"member": "e⁻ + GaMe(NH3) → Ga(NH3)⁺ + CH3 + 2 e⁻ (L = NH3, ammine)", "ωB97M-V": 7.57, "PBE0-D3(BJ)": 7.55, "r²SCAN-D4": 7.54, "B2GP-PLYP-D3(BJ)": 7.52, "CCSD(T)": 7.61}, {"member": "e⁻ + GaMe(NMe3) → Ga(NMe3)⁺ + CH3 + 2 e⁻ (L = NMe3, trimethylamine)", "ωB97M-V": 7.34, "PBE0-D3(BJ)": 7.29, "r²SCAN-D4": 7.27, "B2GP-PLYP-D3(BJ)": 7.23, "CCSD(T)": 7.35}, {"member": "e⁻ + GaMe(OH2) → Ga(OH2)⁺ + CH3 + 2 e⁻ (L = OH2, aqua)", "ωB97M-V": 7.75, "PBE0-D3(BJ)": 7.76, "r²SCAN-D4": 7.76, "B2GP-PLYP-D3(BJ)": 7.72, "CCSD(T)": 7.81}], "agreement": {"margin": 0.05, "all methods": {"on_each_member's_sign": {"agree": 5, "disagree": 0}, "on_each_pair's_order": {"agree": 10, "disagree": 0}}, "PBE0-D3(BJ) against ωB97M-V": {"on_each_member's_sign": {"agree": 5, "disagree": 0}, "on_each_pair's_order": {"agree": 10, "disagree": 0}, "mean_difference": -0.04, "mean_absolute_difference_as_percent_of_the_mean_size": 0.6, "mean_absolute_difference_in_changes_between_members_as_percent_of_their_mean_size": 12.6}, "r²SCAN-D4 against ωB97M-V": {"on_each_member's_sign": {"agree": 5, "disagree": 0}, "on_each_pair's_order": {"agree": 10, "disagree": 0}, "mean_difference": -0.048, "mean_absolute_difference_as_percent_of_the_mean_size": 0.7, "mean_absolute_difference_in_changes_between_members_as_percent_of_their_mean_size": 13.2}, "B2GP-PLYP-D3(BJ) against ωB97M-V": {"on_each_member's_sign": {"agree": 5, "disagree": 0}, "on_each_pair's_order": {"agree": 10, "disagree": 0}, "mean_difference": -0.076, "mean_absolute_difference_as_percent_of_the_mean_size": 1.0, "mean_absolute_difference_in_changes_between_members_as_percent_of_their_mean_size": 12.6}, "CCSD(T) against ωB97M-V": {"on_each_member's_sign": {"agree": 5, "disagree": 0}, "on_each_pair's_order": {"agree": 10, "disagree": 0}, "mean_difference": 0.032, "mean_absolute_difference_as_percent_of_the_mean_size": 0.4, "mean_absolute_difference_in_changes_between_members_as_percent_of_their_mean_size": 7.2}}}, {"quantity": "the threshold at 0 K of dissociative attachment, with the electron on what remains, in eV"}]}